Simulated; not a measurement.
{"formula": "V2Rh6Ir", "space_group": "C2/m", "property": "orbital make-up of the electronic states", "method": {"name": "r²SCAN, with Löwdin's projections of the states", "program": "our DFT code", "known_error": "In our tests on 61 crystals, our DFT code and VASP agreed within 0.05 eV on a centre and 1 point on a share nine times in ten, but another choice of orbitals often changes a share by 10 to 60% of itself, and typically moves a centre by 0.1 eV, or by 0.3 for an early metal's d and 0.7 for a metal's p."}, "notes": ["Our DFT code projects the states on free atoms' orbitals, made orthogonal by Löwdin's method, and our own script averages over energy, so counts and shares are approximate.", "A shell's centre is the mean energy of the middle 80% of its filled states, over all its element's atoms, and its marks are the means around their 10% and 90% points. Its count includes its share of the bonds, so a formally empty shell has one too.", "Energies are from the Fermi level, and states are counted down to −12 eV, or −17 for V 3d. A shell may have gaps between its marks, so its centre is a mean and needn't be a level. Weight in a distant band can pull a mark far out, and the centre too.", "Densities of states are of both spins, and are converged to about 5%, except beside narrow peaks and in dips. Those at the Fermi level are averaged over about 0.1 eV, so beside a steep edge they take in its tail.", "The rest of the states lies in shells that aren't named, such as most elements' outer s, or in no orbital, as between the atoms. Most metals' empty p shells aren't projected on, so their neighbours' counts and shares take in part of that weight.", "These states are calculated without spin–orbit coupling, which would split Ir 5d."], "values": {"filled_shells": {"V 3d": {"electrons_per_atom": 3.8, "centre_eV": -2.29, "lower_mark_eV": -5.1, "upper_mark_eV": -0.4}, "Rh 4d": {"electrons_per_atom": 8.2, "centre_eV": -3.04, "lower_mark_eV": -5.4, "upper_mark_eV": -0.8}, "Ir 5d": {"electrons_per_atom": 7.8, "centre_eV": -3.74, "lower_mark_eV": -5.7, "upper_mark_eV": -0.9}}, "states_at_the_fermi_level_per_eV_per_atom": 0.99, "mean_states_per_eV_per_atom_in_ranges_from_the_fermi_level": {"−1.5 to 0 eV": 1.18, "−0.3 to 0 eV": 1.0, "0 to 0.3 eV": 0.92, "0 to 1.5 eV": 1.09}, "shares_at_the_fermi_level_percent": {"Rh 4d": 57, "V 3d": 25, "Ir 5d": 9, "the rest": 9}, "states_at_the_fermi_level_per_eV_per_atom_of_its_element": {"V 3d": 1.11, "Rh 4d": 0.84, "Ir 5d": 0.81}}, "structure": {"cell": {"a": 11.39, "b": 3.744, "c": 6.052, "beta": 108.15}, "sites": [["V", "4i", 0.4424, 0, 0.6768], ["Rh", "4i", 0.1067, 0, 0.6619], ["Rh", "4i", 0.216, 0, 0.3348], ["Rh", "4i", 0.3356, 0, 0.9962], ["Ir", "2a", 0, 0, 0]], "relaxed_in": "r²SCAN", "starting_structure": "a calculated one from the Alexandria database"}, "ground_state": {"method": "r²SCAN", "program": "our DFT code", "energy_above_hull_meV_per_atom": 78, "magnetic_order": "none"}, "notes_on_the_results": {"notes": ["Within 1.5 eV of the Fermi level the density of states, per eV and atom and averaged over about 0.1 eV, is highest (1.60) at +1.40 eV. Within 1.5 eV of the Fermi level it is lowest (0.73) at +0.60 eV."]}, "run_times": {"this_property": ["Our DFT code, r²SCAN single point with density of states (9 atoms, 600 k-points, 4,332-point k-mesh for the density of states): 94 s on 16 vCPUs (Intel Xeon)."]}}